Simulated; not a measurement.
{"formula": "LuBiO4", "space_group": "P2/c", "property": "Seebeck coefficient against doping and temperature", "of": {"carriers": "holes"}, "method": {"name": "Boltzmann equation at a constant relaxation time, on r²SCAN's bands with spin–orbit coupling", "program": "The DFT code and BoltzTraP2 26.3.1", "known_error": "In our tests on 18 doped crystals with gaps under 1 eV in r²SCAN, it missed 76 measured coefficients by 24 μV/K in the median, and nine in ten by under 100."}, "notes": ["BoltzTraP2 interpolated the bands from 275 k-points that symmetry leaves distinct, and misses further points near the edges by about 1 meV.", "Each mass is that of one parabolic band with as many holes and the same conductivity or Seebeck coefficient. Those are of the holes alone, and count the undoped crystal's own among them.", "The values without an axis are for grains of all orientations side by side. In so low a symmetry the axes are the conductivity's principal ones, which are found anew at each doping and temperature.", "While one sign of carrier conducts, the coefficient depends on how the relaxation time changes with energy, and not on its length. The second set of values has scattering in proportion to the density of states, which in doped crystals missed measurements by more, nearly always falling short, and sometimes had the wrong sign.", "Doping only moves the Fermi level in the static crystal's bands, which is crude at 10²¹ per cm³. Phonon drag and polarons are left out, and whether the crystal can be so doped or so heated isn't calculated."], "caution": "Some of these results are doubtful; see the notes after them.", "values": {"net_doping_per_cm3": [1e+18, 1e+19, 1e+20, 1e+21], "seebeck_coefficient_microvolt_per_K": {"300 K": [705, 507, 312, 136], "600 K": [796, 602, 405, 215], "900 K": [-221, 590, 454, 259]}, "seebeck_coefficient_with_scattering_by_density_of_states_microvolt_per_K": {"300 K": [646, 448, 254, 93], "600 K": [461, 542, 348, 162], "900 K": [-538, -412, 358, 207]}, "seebeck_coefficient_by_axis_microvolt_per_K": {"best conducting": {"300 K": [697, 499, 304, 128], "600 K": [780, 585, 387, 196], "900 K": [-288, 586, 433, 238]}, "second": {"300 K": [732, 533, 336, 149], "600 K": [812, 620, 423, 230], "900 K": [-92, 590, 467, 272]}, "third": {"300 K": [693, 495, 300, 135], "600 K": [807, 615, 418, 233], "900 K": [-257, 599, 473, 280]}}, "conductivity_over_relaxation_time_1e18_per_ohm_m_s": {"300 K": [0.0095, 0.095, 0.93, 7.8], "600 K": [0.0071, 0.071, 0.7, 6.5], "900 K": [0.027, 0.06, 0.57, 5.4]}, "conductivity_over_relaxation_time_by_axis_1e18_per_ohm_m_s": {"best conducting": {"300 K": [0.015, 0.15, 1.4, 12], "600 K": [0.01, 0.1, 0.99, 8.9], "900 K": [0.036, 0.076, 0.73, 6.8]}, "second": {"300 K": [0.0076, 0.076, 0.75, 7.2], "600 K": [0.0067, 0.067, 0.67, 6.5], "900 K": [0.025, 0.062, 0.58, 5.7]}, "third": {"300 K": [0.006, 0.06, 0.58, 4.5], "600 K": [0.0045, 0.045, 0.44, 4.2], "900 K": [0.021, 0.041, 0.39, 3.8]}}, "undoped_seebeck_coefficient_microvolt_per_K": {"600 K": -640, "900 K": -436}, "undoped_seebeck_coefficient_with_scattering_by_density_of_states_microvolt_per_K": {"600 K": -743, "900 K": -478}, "undoped_seebeck_coefficient_by_axis_microvolt_per_K": {"best conducting": {"600 K": -678, "900 K": -461}, "second": {"600 K": -546, "900 K": -383}, "third": {"600 K": -671, "900 K": -448}}, "undoped_conductivity_over_relaxation_time_1e18_per_ohm_m_s": {"600 K": 0.0012, "900 K": 0.046}, "undoped_conductivity_over_relaxation_time_by_axis_1e18_per_ohm_m_s": {"best conducting": {"600 K": 0.0017, "900 K": 0.063}, "second": {"600 K": 0.001, "900 K": 0.038}, "third": {"600 K": 0.00097, "900 K": 0.036}}, "undoped_carriers_of_each_sign_per_cm3": {"600 K": 1.5e+16, "900 K": 6e+17}, "fermi_level_below_the_valence_band_top_eV": {"300 K": [-0.15, -0.09, -0.03, 0.04], "600 K": [-0.37, -0.25, -0.13, 0.0], "900 K": [-0.58, -0.42, -0.24, -0.06]}, "conductivity_mass_in_electron_masses": {"300 K": [3.0, 3.0, 3.0, 3.6], "600 K": [4.0, 4.0, 4.0, 4.3], "900 K": [4.9, 4.9, 5.0, 5.2]}, "seebeck_mass_in_electron_masses": {"300 K": [5.2, 5.2, 5.2, 5.3], "600 K": [5.4, 5.4, 5.4, 5.5], "900 K": [5.3, 5.3, 5.3, 5.3]}, "highest_power_factor_over_relaxation_time_1e10_W_per_m_K2_s": {"300 K": 15, "600 K": 30, "900 K": 36}, "doping_at_that_power_factor_per_cm3": {"300 K": 7e+20, "600 K": 1e+21, "900 K": 1e+21}, "seebeck_coefficient_at_that_power_factor_microvolt_per_K": {"300 K": 156, "600 K": 215, "900 K": 259}, "gap_of_these_bands_eV": 0.94}, "structure": {"cell": {"a": 5.184, "b": 5.415, "c": 5.404, "beta": 92.38}, "sites": [["Lu", "2e", 0, 0.2413, 0.25], ["Bi", "2f", 0.5, 0.7318, 0.25], ["O", "4g", 0.2424, 0.0502, 0.5575], ["O", "4g", 0.2463, 0.4542, -0.0341]], "relaxed_in": "r²SCAN", "starting_structure": "a calculated one, made by putting other elements into a structure from the Materials Project or the Crystallography Open Database and relaxing it with the learned potential PET-OMat"}, "ground_state": {"method": "r²SCAN", "program": "dft", "energy_above_hull_meV_per_atom": 0, "magnetic_order": "none"}, "notes_on_the_results": {"notes": ["The undoped crystal's own electrons and holes change the coefficient by 10 μV/K or more up to 10¹⁹ per cm³ at 900 K, and the second set's often at heavier doping and lower temperature too. Those values, of which some even have their sign reversed, hang on the gap, and on giving electrons and holes the same relaxation time. r²SCAN usually makes a gap too narrow. HSE06 gives these bands a gap of 2.06 eV.", "The bands have a gap of 0.94 eV, against a gap of 0.97 eV without spin–orbit coupling.", "Within 0.3 eV of their top, the valence bands have maxima at a point near k = (0.04, 0.08, 0.1) (2 valleys), at Γ (one valley, 0.05 eV lower), at the zone-boundary point k = (0, 0, 0.5) (one valley, 0.15 eV lower) and at Γ (one valley, 0.16 eV lower). Here k is in the reciprocal axes of the conventional cell. Valleys with a barrier of under 15 meV between them count as one.", "The undoped values hang on the gap, and the coefficient above all on the assumption that electrons and holes have the same relaxation time. At 600 K they hold only for a perfect crystal, since a real one's defects can outnumber so few carriers. At 600 K the coefficient can be tens of μV/K off, since the sums count no state over 18 kT from the Fermi level. At 300 K the gap is too wide for the sums to give them.", "The highest power factor is sought among the dopings of 10¹⁷ to 10²¹ per cm³ that give the coefficient the carriers' own sign, and leave the Fermi level within 0.5 eV of the gap. At 600 and 900 K it is still rising at one of those limits.", "The remaining notes are on the crystal's structure and ground state.", "At its size, the gap in r²SCAN is typically 20 to 40% too narrow, by our tests, and can be under half the real one."]}, "run_times": {"this_property": ["r²SCAN+SOC single point with band energies, 3 runs (12 atoms, 126 k-points): from 35 s (bands at 78 k-points) to 62 s (bands at 171 k-points) on 16 vCPUs (Intel Xeon), summing to 2.2 min.", "BoltzTraP2, band interpolation and Boltzmann transport (12 atoms, 16 bands, 275 irreducible k-points): 11 s on 4 vCPUs (AMD EPYC).", "BoltzTraP2, band interpolation and search for valleys (12 atoms, 16 bands, 275 irreducible k-points): 5 s on 4 vCPUs (AMD EPYC).", "Together these used 37 vCPU-minutes."]}}